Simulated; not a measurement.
{"formula": "CaSiO3", "space_group": "P2_1/m", "property": "infrared spectrum", "method": {"name": "r²SCAN, from the harmonic vibrations at Γ and the Born charges", "program": "dft", "known_error": "In our tests of r²SCAN on 200 measured infrared and Raman lines of 41 crystals, half of the frequencies were within 1.6% and nine in ten within 7%, soft ones worst, but no intensity was compared with a measurement."}, "notes": ["By symmetry, the optical modes are 26Ag + 19Bg, seen in Raman spectra alone; and 18Au + 24Bu, seen in infrared spectra alone.", "Only a few kinds of bond are examined in naming a mode's motion, so it may also stretch others.", "The lines are at their harmonic, transverse frequencies. Stability away from Γ wasn't calculated. Intensities are areas, averaged over directions and for a mole of the formula as it's written. A relative one has the largest as 100, and is null where symmetry forbids the line. Brackets give the direction of the field that is absorbed. Only the main shares of the kinetic energy are given.", "The remaining notes are on the crystal's structure and ground state.", "The gap in r²SCAN is typically 20 to 30% too narrow, by our tests."], "caution": "Some of these results are doubtful; see the notes after them.", "structure": {"cell": {"a": 7.03, "b": 6.972, "c": 8.078, "beta": 97.02}, "sites": [["Ca", "2e", 0.0098, 0.25, 0.0105], ["Ca", "2e", 0.0943, 0.25, 0.6248], ["Ca", "2e", 0.6379, 0.25, 0.2958], ["Si", "2e", 0.5165, 0.25, 0.8616], ["Si", "4f", 0.2452, 0.0185, 0.3263], ["O", "2e", 0.2929, 0.25, 0.8767], ["O", "2e", 0.2988, 0.25, 0.3376], ["O", "2e", 0.6715, 0.25, 0.0242], ["O", "4f", 0.059, 0.517, 0.1944], ["O", "4f", 0.2051, 0.5462, 0.5085], ["O", "4f", 0.4414, 0.5634, 0.2611]], "relaxed_in": "r²SCAN", "starting_structure": "a calculated one from the Open Quantum Materials Database"}, "values": {"infrared_active_lines": 42, "strongest_line_cm-1": 894, "its_intensity_km_per_mol": 451, "total_intensity_km_per_mol": 3362, "highest_polar_longitudinal_frequency_cm-1": 1119, "lines": [{"frequency_cm-1": 81, "symmetry": "Ag", "relative_intensity": null, "raman_active": true, "kinetic_energy": "O 46%, Ca 40%"}, {"frequency_cm-1": 109, "symmetry": "Bg", "relative_intensity": null, "raman_active": true, "kinetic_energy": "Ca 52%, O 34%"}, {"frequency_cm-1": 109, "symmetry": "Au (∥ b)", "relative_intensity": 0, "raman_active": false, "kinetic_energy": "Ca 49%, O 43%"}, {"frequency_cm-1": 112, "symmetry": "Bg", "relative_intensity": null, "raman_active": true, "kinetic_energy": "O 74%, Si 20%"}, {"frequency_cm-1": 122, "symmetry": "Ag", "relative_intensity": null, "raman_active": true, "kinetic_energy": "Ca 40%, O 37%, Si 22%"}, {"frequency_cm-1": 126, "symmetry": "Au (∥ b)", "relative_intensity": 2, "raman_active": false, "kinetic_energy": "O 78%"}, {"frequency_cm-1": 142, "symmetry": "Au (∥ b)", "relative_intensity": 12, "raman_active": false, "kinetic_energy": "O 44%, Ca 43%"}, {"frequency_cm-1": 145, "symmetry": "Bg", "relative_intensity": null, "raman_active": true, "kinetic_energy": "O 53%, Si 24%, Ca 23%"}, {"frequency_cm-1": 149, "symmetry": "Ag", "relative_intensity": null, "raman_active": true, "kinetic_energy": "Ca 68%, O 25%"}, {"frequency_cm-1": 151, "symmetry": "Bu (⊥ b)", "relative_intensity": 3, "raman_active": false, "kinetic_energy": "Ca 55%, O 44%"}, {"frequency_cm-1": 158, "symmetry": "Ag", "relative_intensity": null, "raman_active": true, "kinetic_energy": "Ca 62%, O 32%"}, {"frequency_cm-1": 169, "symmetry": "Ag", "relative_intensity": null, "raman_active": true, "kinetic_energy": "Ca 51%, O 32%, Si 17%"}, {"frequency_cm-1": 171, "symmetry": "Bu (⊥ b)", "relative_intensity": 2, "raman_active": false, "kinetic_energy": "Ca 70%, O 26%"}, {"frequency_cm-1": 177, "symmetry": "Bu (⊥ b)", "relative_intensity": 0, "raman_active": false, "kinetic_energy": "O 48%, Ca 40%"}, {"frequency_cm-1": 179, "symmetry": "Bg", "relative_intensity": null, "raman_active": true, "kinetic_energy": "O 58%, Ca 35%"}, {"frequency_cm-1": 182, "symmetry": "Bu (⊥ b)", "relative_intensity": 6, "raman_active": false, "kinetic_energy": "O 49%, Ca 44%"}, {"frequency_cm-1": 184, "symmetry": "Au (∥ b)", "relative_intensity": 0, "raman_active": false, "kinetic_energy": "Ca 76%, O 23%"}, {"frequency_cm-1": 198, "symmetry": "Au (∥ b)", "relative_intensity": 6, "raman_active": false, "kinetic_energy": "O 54%, Ca 28%, Si 18%"}, {"frequency_cm-1": 198, "symmetry": "Bg", "relative_intensity": null, "raman_active": true, "kinetic_energy": "O 65%, Ca 26%"}, {"frequency_cm-1": 205, "symmetry": "Ag", "relative_intensity": null, "raman_active": true, "kinetic_energy": "Ca 57%, O 35%"}, {"frequency_cm-1": 213, "symmetry": "Ag", "relative_intensity": null, "raman_active": true, "kinetic_energy": "O 48%, Ca 33%, Si 19%"}, {"frequency_cm-1": 219, "symmetry": "Ag", "relative_intensity": null, "raman_active": true, "kinetic_energy": "Ca 49%, O 47%"}, {"frequency_cm-1": 222, "symmetry": "Au (∥ b)", "relative_intensity": 5, "raman_active": false, "kinetic_energy": "O 69%, Ca 19%"}, {"frequency_cm-1": 224, "symmetry": "Bu (⊥ b)", "relative_intensity": 27, "raman_active": false, "kinetic_energy": "Ca 56%, O 33%"}, {"frequency_cm-1": 226, "symmetry": "Bg", "relative_intensity": null, "raman_active": true, "kinetic_energy": "Ca 44%, O 42%"}, {"frequency_cm-1": 240, "symmetry": "Bu (⊥ b)", "relative_intensity": 4, "raman_active": false, "kinetic_energy": "Ca 46%, O 46%"}, {"frequency_cm-1": 243, "symmetry": "Ag", "relative_intensity": null, "raman_active": true, "kinetic_energy": "Ca 63%, O 33%"}, {"frequency_cm-1": 253, "symmetry": "Bg", "relative_intensity": null, "raman_active": true, "kinetic_energy": "O 93%"}, {"frequency_cm-1": 267, "symmetry": "Au (∥ b)", "relative_intensity": 4, "raman_active": false, "kinetic_energy": "O 88%"}, {"frequency_cm-1": 270, "symmetry": "Bu (⊥ b)", "relative_intensity": 44, "raman_active": false, "kinetic_energy": "Ca 60%, O 36%"}, {"frequency_cm-1": 273, "symmetry": "Bg", "relative_intensity": null, "raman_active": true, "kinetic_energy": "O 64%, Ca 29%"}, {"frequency_cm-1": 278, "symmetry": "Ag", "relative_intensity": null, "raman_active": true, "kinetic_energy": "O 57%, Ca 34%"}, {"frequency_cm-1": 286, "symmetry": "Bu (⊥ b)", "relative_intensity": 8, "raman_active": false, "kinetic_energy": "O 55%, Ca 40%"}, {"frequency_cm-1": 287, "symmetry": "Au (∥ b)", "relative_intensity": 12, "raman_active": false, "kinetic_energy": "O 73%, Ca 17%"}, {"frequency_cm-1": 289, "symmetry": "Bg", "relative_intensity": null, "raman_active": true, "kinetic_energy": "Ca 54%, O 31%, Si 15%"}, {"frequency_cm-1": 290, "symmetry": "Ag", "relative_intensity": null, "raman_active": true, "kinetic_energy": "O 58%, Ca 37%"}, {"frequency_cm-1": 300, "symmetry": "Bu (⊥ b)", "relative_intensity": 17, "raman_active": false, "kinetic_energy": "O 50%, Ca 47%"}, {"frequency_cm-1": 300, "symmetry": "Ag", "relative_intensity": null, "raman_active": true, "kinetic_energy": "O 61%, Ca 34%"}, {"frequency_cm-1": 310, "symmetry": "Bu (⊥ b)", "relative_intensity": 1, "raman_active": false, "kinetic_energy": "O 55%, Ca 37%"}, {"frequency_cm-1": 318, "symmetry": "Au (∥ b)", "relative_intensity": 2, "raman_active": false, "kinetic_energy": "O 85%"}, {"frequency_cm-1": 338, "symmetry": "Bu (⊥ b)", "relative_intensity": 3, "raman_active": false, "kinetic_energy": "O 71%, Si 17%"}, {"frequency_cm-1": 339, "symmetry": "Bg", "relative_intensity": null, "raman_active": true, "kinetic_energy": "O 80%, Ca 15%"}, {"frequency_cm-1": 350, "symmetry": "Ag", "relative_intensity": null, "raman_active": true, "kinetic_energy": "O 75%, Si 17%"}, {"frequency_cm-1": 360, "symmetry": "Ag", "relative_intensity": null, "raman_active": true, "kinetic_energy": "O 80%"}, {"frequency_cm-1": 366, "symmetry": "Bu (⊥ b)", "relative_intensity": 4, "raman_active": false, "kinetic_energy": "O 77%, Si 16%"}, {"frequency_cm-1": 368, "symmetry": "Au (∥ b)", "relative_intensity": 3, "raman_active": false, "kinetic_energy": "O 71%, Si 26%"}, {"frequency_cm-1": 380, "symmetry": "Bg", "relative_intensity": null, "raman_active": true, "kinetic_energy": "O 71%, Si 25%"}, {"frequency_cm-1": 421, "symmetry": "Ag", "relative_intensity": null, "raman_active": true, "kinetic_energy": "O 86%"}, {"frequency_cm-1": 428, "symmetry": "Au (∥ b)", "relative_intensity": 63, "raman_active": false, "kinetic_energy": "O 64%, Si 35%"}, {"frequency_cm-1": 435, "symmetry": "Bu (⊥ b)", "relative_intensity": 8, "raman_active": false, "kinetic_energy": "O 91%"}, {"frequency_cm-1": 440, "symmetry": "Ag", "relative_intensity": null, "raman_active": true, "kinetic_energy": "O 92%"}, {"frequency_cm-1": 447, "symmetry": "Bg", "relative_intensity": null, "raman_active": true, "kinetic_energy": "O 65%, Si 34%"}, {"frequency_cm-1": 449, "symmetry": "Bu (⊥ b)", "relative_intensity": 5, "raman_active": false, "kinetic_energy": "O 84%"}, {"frequency_cm-1": 467, "symmetry": "Au (∥ b)", "relative_intensity": 1, "raman_active": false, "kinetic_energy": "O 65%, Si 34%"}, {"frequency_cm-1": 469, "symmetry": "Au (∥ b)", "relative_intensity": 15, "raman_active": false, "kinetic_energy": "O 68%, Si 32%"}, {"frequency_cm-1": 471, "symmetry": "Bg", "relative_intensity": null, "raman_active": true, "kinetic_energy": "O 83%, Si 15%"}, {"frequency_cm-1": 475, "symmetry": "Bu (⊥ b)", "relative_intensity": 33, "raman_active": false, "kinetic_energy": "O 71%, Si 28%"}, {"frequency_cm-1": 489, "symmetry": "Ag", "relative_intensity": null, "raman_active": true, "kinetic_energy": "O 79%, Si 20%"}, {"frequency_cm-1": 498, "symmetry": "Bg", "relative_intensity": null, "raman_active": true, "kinetic_energy": "O 56%, Si 37%"}, {"frequency_cm-1": 499, "symmetry": "Bu (⊥ b)", "relative_intensity": 1, "raman_active": false, "kinetic_energy": "O 81%, Si 16%"}, {"frequency_cm-1": 506, "symmetry": "Ag", "relative_intensity": null, "raman_active": true, "kinetic_energy": "O 76%, Si 23%"}, {"frequency_cm-1": 543, "symmetry": "Bu (⊥ b)", "relative_intensity": 2, "raman_active": false, "kinetic_energy": "O 76%, Si 20%"}, {"frequency_cm-1": 561, "symmetry": "Ag", "relative_intensity": null, "raman_active": true, "kinetic_energy": "O 78%, Si 17%"}, {"frequency_cm-1": 665, "symmetry": "Bu (⊥ b)", "relative_intensity": 12, "raman_active": false, "kinetic_energy": "O 69%, Si 29%"}, {"frequency_cm-1": 668, "symmetry": "Ag", "relative_intensity": null, "raman_active": true, "kinetic_energy": "Si 57%, O 42%"}, {"frequency_cm-1": 673, "symmetry": "Ag", "relative_intensity": null, "raman_active": true, "kinetic_energy": "O 55%, Si 44%"}, {"frequency_cm-1": 681, "symmetry": "Au (∥ b)", "relative_intensity": 11, "raman_active": false, "kinetic_energy": "Si 56%, O 43%", "motion": "stretches Si–O"}, {"frequency_cm-1": 681, "symmetry": "Bu (⊥ b)", "relative_intensity": 2, "raman_active": false, "kinetic_energy": "Si 69%, O 30%"}, {"frequency_cm-1": 695, "symmetry": "Bg", "relative_intensity": null, "raman_active": true, "kinetic_energy": "Si 56%, O 44%", "motion": "stretches Si–O"}, {"frequency_cm-1": 894, "symmetry": "Au (∥ b)", "relative_intensity": 100, "raman_active": false, "kinetic_energy": "O 82%, Si 18%", "motion": "stretches Si–O"}, {"frequency_cm-1": 895, "symmetry": "Bg", "relative_intensity": null, "raman_active": true, "kinetic_energy": "O 82%, Si 18%", "motion": "stretches Si–O"}, {"frequency_cm-1": 915, "symmetry": "Ag", "relative_intensity": null, "raman_active": true, "kinetic_energy": "O 72%, Si 28%", "motion": "stretches Si–O"}, {"frequency_cm-1": 918, "symmetry": "Bu (⊥ b)", "relative_intensity": 59, "raman_active": false, "kinetic_energy": "O 73%, Si 27%", "motion": "stretches Si–O"}, {"frequency_cm-1": 957, "symmetry": "Au (∥ b)", "relative_intensity": 3, "raman_active": false, "kinetic_energy": "O 66%, Si 34%", "motion": "stretches Si–O"}, {"frequency_cm-1": 961, "symmetry": "Bg", "relative_intensity": null, "raman_active": true, "kinetic_energy": "O 66%, Si 34%", "motion": "stretches Si–O"}, {"frequency_cm-1": 978, "symmetry": "Ag", "relative_intensity": null, "raman_active": true, "kinetic_energy": "O 76%, Si 24%", "motion": "stretches Si–O"}, {"frequency_cm-1": 984, "symmetry": "Bu (⊥ b)", "relative_intensity": 81, "raman_active": false, "kinetic_energy": "O 66%, Si 34%", "motion": "stretches Si–O"}, {"frequency_cm-1": 997, "symmetry": "Au (∥ b)", "relative_intensity": 0, "raman_active": false, "kinetic_energy": "O 56%, Si 44%", "motion": "stretches Si–O"}, {"frequency_cm-1": 998, "symmetry": "Bg", "relative_intensity": null, "raman_active": true, "kinetic_energy": "O 55%, Si 45%", "motion": "stretches Si–O"}, {"frequency_cm-1": 1002, "symmetry": "Bu (⊥ b)", "relative_intensity": 65, "raman_active": false, "kinetic_energy": "O 72%, Si 28%", "motion": "stretches Si–O"}, {"frequency_cm-1": 1020, "symmetry": "Ag", "relative_intensity": null, "raman_active": true, "kinetic_energy": "O 58%, Si 42%", "motion": "stretches Si–O"}, {"frequency_cm-1": 1037, "symmetry": "Bu (⊥ b)", "relative_intensity": 44, "raman_active": false, "kinetic_energy": "O 61%, Si 39%", "motion": "stretches Si–O"}, {"frequency_cm-1": 1041, "symmetry": "Ag", "relative_intensity": null, "raman_active": true, "kinetic_energy": "O 62%, Si 37%", "motion": "stretches Si–O"}, {"frequency_cm-1": 1042, "symmetry": "Au (∥ b)", "relative_intensity": 17, "raman_active": false, "kinetic_energy": "O 86%", "motion": "stretches Si–O"}, {"frequency_cm-1": 1044, "symmetry": "Ag", "relative_intensity": null, "raman_active": true, "kinetic_energy": "O 58%, Si 42%", "motion": "stretches Si–O"}, {"frequency_cm-1": 1052, "symmetry": "Bg", "relative_intensity": null, "raman_active": true, "kinetic_energy": "O 85%", "motion": "stretches Si–O"}, {"frequency_cm-1": 1057, "symmetry": "Bu (⊥ b)", "relative_intensity": 53, "raman_active": false, "kinetic_energy": "O 55%, Si 45%", "motion": "stretches Si–O"}]}, "ground_state": {"method": "r²SCAN", "program": "dft", "energy_above_hull_meV_per_atom": 56, "magnetic_order": "none"}, "notes_on_the_results": {"notes": ["The second strongest line, at 984 cm⁻¹, is 81% as strong as the strongest, so a small error could make them change places.", "The Born charges, as means over directions and each element's atoms, are 2.40 for Ca, 3.04 for Si and −1.82 for O. A line's dipole needn't follow from the mean Born charges, since their principal values run from −3.11 to −1.11 for O.", "The remaining notes are on the crystal's structure and ground state.", "The crystal's relaxation began in space group P-1 with 30 atoms in the primitive cell, and ended within 0.03 Å of the higher symmetry of space group P2_1/m.", "The crystal lies 56 meV per atom above another structure of this formula, a measured one (COD 9005777) in space group P-1."]}, "run_times": {"this_property": ["r²SCAN DFPT Γ-point phonons, permittivity and Born charges with their ground state (30 atoms, 30 k-points, further k-points of its own for the field's response): 2.0 min on 16 vCPUs (Intel Xeon)."]}}